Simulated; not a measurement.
{"formula": "CaNi2P4", "space_group": "Fddd", "property": "plasma frequency and Fermi velocity", "method": {"name": "r²SCAN", "program": "The DFT code and BoltzTraP2 26.3.1", "known_error": "In our tests on 28 metals, its plasma frequencies missed the measured ones by 13% in the median and were mostly too high, most of all in the magnets Fe and FeSn, at 1.7 and 2.6 times the measured."}, "notes": ["BoltzTraP2 interpolated the bands from 1080 irreducible k-points. The sums over the Fermi surface are at 300 K, without spin–orbit coupling. The plasma frequency is Drude's, unscreened. All electrons are taken to have one mean free path λ, which isn't calculated. Correlations that make electrons heavier are left out."], "structure": {"origin_choice": 2, "cell": {"a": 5.13, "b": 9.254, "c": 19.026}, "sites": [["Ca", "8a", 0.125, 0.125, 0.125], ["Ni", "16g", 0.125, 0.125, 0.5043], ["P", "32h", 0.064, 0.3172, 0.5693]], "relaxed_in": "r²SCAN", "starting_structure": "a calculated one, made by putting other elements into a structure from the Materials Project or the Crystallography Open Database and relaxing it with the learned potential PET-OMat"}, "values": {"plasma_frequency_eV": 3.01, "rms_fermi_velocity_1e5_m_per_s": 4.09, "resistivity_times_mean_free_path_1e-16_ohm_m2": 23.2, "lowest_plasma_frequency_eV": 2.5, "highest_plasma_frequency_eV": 3.47, "resistivity_times_mean_free_path_along_best_axis_1e-16_ohm_m2": 16.8, "resistivity_times_mean_free_path_along_worst_axis_1e-16_ohm_m2": 33.3}, "ground_state": {"method": "r²SCAN", "program": "dft", "energy_above_hull_meV_per_atom": 29, "magnetic_order": "none"}, "notes_on_the_results": {"notes": ["The plasma frequency is 3.47 eV along b, 2.98 along a and 2.50 along c, with a root mean square of 3.01. On their own k-mesh, these sums have 0.33 states per eV and atom at the Fermi level.", "The resistivity times λ is 16.8 × 10⁻¹⁶ Ω m² along b, 25.1 along a and 33.3 along c, with a harmonic mean of 23.2."]}, "run_times": {"this_property": ["r²SCAN single point with band energies, 5 runs (14 atoms, 240 k-points): from 9 s (bands at 65 k-points) to 51 s (bands at 221 k-points) on 16 vCPUs, summing to 2.3 min.", "BoltzTraP2, band interpolation and Boltzmann transport, 3 runs (14 atoms, 6 bands): from 3 s (65 irreducible k-points) to 7 s (1,080 irreducible k-points) on 4 vCPUs (Intel Xeon), summing to 13 s.", "Together these used 38 vCPU-minutes."]}}